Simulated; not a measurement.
{"formula": "C2H6NaO3PSe", "space_group": "P2_1/c", "property": "one free layer's structure and bands, and the energy to peel it off the crystal", "method": {"name": "r²SCAN+rVV10, with HSE06 for the gap that is marked so", "program": "dft", "known_error": "In our tests its exfoliation energies lay within the wide scatter of measurements for three crystals and 35% under the one measurement for a fourth, the gaps of 11 monolayers were on average a fifth narrower than tunnelling spectra give on a substrate (which itself narrows them), and the ionisation energies of three dichalcogenides were within 0.15 eV of the usual values on a substrate, so that with the narrow gaps their affinities came out 0.4 to 0.6 eV too large, while wide-gap BN's ionisation energy was 1.5 eV too small. Those tests were all without HSE06."}, "notes": ["The layer's values leave out spin–orbit coupling.", "The shortest contact between the crystal's layers is H–H.", "The layer was relaxed with about 14 Å of vacuum between its images, keeping its symmetry, and wasn't tested for distortions or unstable vibrations. Its cell is converged to about 0.3% by its stress, with any steps made between relaxations in fixed cells.", "The space group and the ground state are the bulk crystal's, as are the sizes of the errors in the later notes, though their warnings about the method hold for the layer too.", "The remaining notes are on the crystal's structure and ground state.", "The gap in r²SCAN+rVV10 is typically 20 to 30% too narrow, by our tests."], "caution": "Some of these results are doubtful; see the notes after them.", "values": {"exfoliation_energy_meV_per_Å2": 14.1, "exfoliation_energy_meV_per_atom": 15, "layer_band_gap_eV": 4.34, "layer_gap_is_direct": true, "layer_valence_top_at": "Γ", "layer_conduction_bottom_at": "Γ", "layer_band_gap_hse06_eV": 4.86, "layer_ionisation_energy_eV": 5.2, "layer_electron_affinity_eV": 0.86, "layer_magnetic_order": "none", "layer_thickness_between_outermost_nuclei_Å": 10.71, "layer_strain_when_freed_percent": {"least": -1.5, "greatest": 0.2}, "layer_spacing_in_the_crystal_Å": 10.79, "shortest_contact_between_layers_Å": 2.38}, "structure": {"free_layer": {"layer_group_in_its_standard_setting": "p2_1/b11", "cell": {"a": 6.539, "b": 8.78, "gamma": 90.0}, "columns": ["element", "x", "y", "height_Å"], "atoms": [["Na", 0.0915, 0.218, -0.299], ["Na", 0.5915, 0.282, -0.299], ["Na", 0.4085, 0.718, 0.299], ["Na", 0.9085, 0.782, 0.299], ["H", 0.4348, 0.388, -5.356], ["H", 0.9348, 0.112, -5.356], ["H", 0.1856, 0.3324, -4.822], ["H", 0.6856, 0.1676, -4.822], ["H", 0.3993, 0.3094, -3.726], ["H", 0.8993, 0.1906, -3.726], ["H", 0.328, 0.9596, -3.573], ["H", 0.828, 0.5404, -3.573], ["H", 0.1807, 0.0978, -2.694], ["H", 0.6807, 0.4022, -2.694], ["H", 0.241, 0.9199, -1.92], ["H", 0.741, 0.5801, -1.92], ["H", 0.259, 0.4199, 1.92], ["H", 0.759, 0.0801, 1.92], ["H", 0.3193, 0.5978, 2.694], ["H", 0.8193, 0.9022, 2.694], ["H", 0.172, 0.4596, 3.573], ["H", 0.672, 0.0404, 3.573], ["H", 0.1007, 0.8094, 3.726], ["H", 0.6007, 0.6906, 3.726], ["H", 0.3144, 0.8324, 4.822], ["H", 0.8144, 0.6676, 4.822], ["H", 0.0652, 0.888, 5.356], ["H", 0.5652, 0.612, 5.356], ["C", 0.3316, 0.3794, -4.507], ["C", 0.8316, 0.1206, -4.507], ["C", 0.2957, 0.0089, -2.592], ["C", 0.7957, 0.4911, -2.592], ["C", 0.2043, 0.5089, 2.592], ["C", 0.7043, 0.9911, 2.592], ["C", 0.1684, 0.8794, 4.507], ["C", 0.6684, 0.6206, 4.507], ["P", 0.1792, 0.5189, -1.802], ["P", 0.6792, 0.9811, -1.802], ["P", 0.3208, 0.0189, 1.802], ["P", 0.8208, 0.4811, 1.802], ["O", 0.4762, 0.081, -2.064], ["O", 0.9762, 0.419, -2.064], ["O", 0.3204, 0.4076, -1.141], ["O", 0.8204, 0.0924, -1.141], ["O", 0.1315, 0.6645, -1.091], ["O", 0.6315, 0.8355, -1.091], ["O", 0.3685, 0.1645, 1.091], ["O", 0.8685, 0.3355, 1.091], ["O", 0.1796, 0.9076, 1.141], ["O", 0.6796, 0.5924, 1.141], ["O", 0.0238, 0.581, 2.064], ["O", 0.5238, 0.919, 2.064], ["Se", 0.2928, 0.5872, -3.826], ["Se", 0.7928, 0.9128, -3.826], ["Se", 0.2072, 0.0872, 3.826], ["Se", 0.7072, 0.4128, 3.826]], "relaxed_in": "r²SCAN+rVV10"}, "bulk_crystal": {"cell": {"a": 10.811, "b": 8.912, "c": 6.524, "beta": 93.95}, "sites": [["Na", "4e", 0.0266, 0.2203, 0.4136], ["H", "4e", 0.2503, 0.0953, 0.3486], ["H", "4e", 0.1741, 0.5777, 0.782], ["H", "4e", 0.3269, -0.0431, 0.2066], ["H", "4e", 0.3382, 0.1953, 0.6503], ["H", "4e", 0.452, 0.1688, 0.8613], ["H", "4e", 0.4874, 0.1211, 0.607], ["C", "4e", 0.2374, 0.4919, 0.7322], ["C", "4e", 0.4144, 0.126, 0.7139], ["P", "4e", 0.165, 0.5165, 0.3393], ["O", "4e", 0.1008, 0.6616, 0.3768], ["O", "4e", 0.1035, 0.0936, 0.6918], ["O", "4e", 0.1878, 0.0803, 0.0472], ["Se", "4e", 0.3542, 0.5798, 0.2484]], "relaxed_in": "r²SCAN+rVV10", "starting_structure": "a measured one from the Crystallography Open Database"}}, "ground_state": {"method": "r²SCAN+rVV10", "program": "dft", "energy_above_hull_meV_per_atom": 128, "magnetic_order": "none"}, "notes_on_the_results": {"notes": ["Where the edges lie is less sure than the gap, since other valleys may come close.", "In HSE06, by the DFT code, at the same positions and without spin–orbit coupling, the layer's gap is 4.86 eV, direct or nearly so. The crystal's gap in HSE06 is 5.16 eV.", "The lowest empty level lies so near the vacuum's that it may be a diffuse state, which spreads out from the layer's faces. Its depth, and so the gap and the affinity, can depend much on the functional."]}, "run_times": {"this_property": ["r²SCAN+rVV10 single point, 11 runs (56 atoms): from 11 s (36 k-points) to 18 s (12 k-points, cell with vacuum) on 16 vCPUs (AMD EPYC), summing to 2.6 min.", "r²SCAN+rVV10 relaxation in a fixed cell, 7 runs (56 atoms): from 27 s (12 k-points, cell with vacuum, 7 steps) to 60 s (12 k-points, cell with vacuum, 10 steps) on 16 vCPUs (AMD EPYC), summing to 4.4 min.", "r²SCAN+rVV10 single point with band energies, 2 runs (56 atoms, 12 k-points, cell with vacuum): 22 s (bands at 10 k-points) and 38 s (bands at 36 k-points) on 16 vCPUs (AMD EPYC).", "HSE06 single point with band energies (56 atoms, 6 k-points, bands at 1 k-point, cell with vacuum): 39 s on 32 vCPUs (AMD EPYC).", "HSE06 single point (56 atoms, 12 k-points): 23 s on 16 vCPUs (AMD EPYC).", "Together these used 2.6 vCPU-hours."]}}